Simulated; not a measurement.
{"formula": "IrN2Cl4", "space_group": "P-1", "property": "altermagnetism and spin splitting", "method": {"name": "r²SCAN+rVV10", "program": "dft", "known_error": "Its classing of a given order agreed with a second analysis for all 137 antiferromagnets in our tests, so it is as sure as the calculated order and structure."}, "notes": ["These values belong to the calculated collinear order, which may well not be the real one, and another order would have others.", "In the calculated order, spins are opposed in half of the Ir–Ir pairs at 3.48 Å. The real crystal's pattern can be another.", "The values leave out spin–orbit coupling.", "The remaining notes are on the crystal's structure and ground state.", "The crystal's structure is within 0.1 Å of space group C2/m.", "Without a U, r²SCAN+rVV10 can turn an insulating oxide or halide with moments into a metal.", "The magnetic orders were compared without spin–orbit coupling, which is strong on Ir, and can change which is lowest.", "r²SCAN+rVV10 can give a metal moments that are too large, or that the real one lacks, and can choose the wrong order."], "caution": "The crystal's structure or ground state is in some doubt; see the notes after the results.", "structure": {"cell": {"a": 3.48, "b": 6.122, "c": 7.711, "alpha": 79.32, "beta": 77.25, "gamma": 73.46}, "sites": [["Ir", "1a", 0, 0, 0], ["N", "2i", 0.0293, 0.521, 0.427], ["Cl", "2i", 0.1837, 0.9122, 0.714], ["Cl", "2i", 0.4035, 0.2652, 0.9258]], "relaxed_in": "r²SCAN+rVV10", "starting_structure": "a calculated one from the Alexandria database"}, "values": {"is_altermagnet": false, "largest_spin_moment_within_a_sphere_μB": 0.36}, "ground_state": {"method": "r²SCAN+rVV10", "program": "dft", "energy_above_hull_meV_per_atom": 26, "magnetic_order": "antiferromagnetic", "kind_of_order_is_decided_in_this_method": false}, "notes_on_the_results": {"notes": ["It isn't an altermagnet, since a translation takes one spin's atoms to the other's, which makes the two spins' bands the same at every k-point. None of the orders that were searched is one.", "The remaining notes are on the crystal's structure and ground state.", "The magnetic order is undecided, since the lowest states are too close to rank with confidence.", "In its magnetic order, a distortion shifts atoms by up to 0.02 Å, which is averaged out in the structure that is given.", "Spin–orbit coupling takes the ground state's density of states at the Fermi level from 0.72 to 0.47 per eV per atom. So large a change may come from a sharp peak, and is then unreliable."]}}